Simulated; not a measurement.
{"formula": "Ca6Pt2Au", "space_group": "Immm", "property": "Mössbauer parameters", "of": {"nucleus": "197Au"}, "method": {"name": "r²SCAN", "program": "dft", "known_error": "Those of linear gold(I) were 11 to 38% too small, and those of square-planar gold(III) up to 1.9 mm/s off, most of all where the measured one is near zero."}, "notes": ["Spin–orbit coupling is left out, which can move the gradients at and beside Pt and Au. In our tests it moved some heavy elements' by next to nothing, and Bi's in Bi₂Se₃ by over half.", "The line was fitted to shifts from −1.47 to +2.45 mm/s, so one outside that range may be further off."], "values": {"sites": {"Au": {"isomer_shift_mm_per_s": null, "quadrupole_splitting_mm_per_s": 0.27, "Vzz_1e21_V_per_m2": 2.56, "asymmetry": 0.13, "Vzz_axis": "along a"}}}, "structure": {"cell": {"a": 4.966, "b": 7.028, "c": 14.856}, "sites": [["Ca", "4g", 0, 0.2422, 0], ["Ca", "8l", 0, 0.2541, 0.33], ["Pt", "4i", 0, 0, 0.1666], ["Au", "2c", 0.5, 0.5, 0]], "relaxed_in": "r²SCAN", "starting_structure": "a calculated one from the Alexandria database"}, "ground_state": {"method": "r²SCAN", "program": "dft", "energy_above_hull_meV_per_atom": 38, "magnetic_order": "none"}, "notes_on_the_results": {"notes": ["The parameters are for atoms at rest. Velocities are for the γ ray of 77.3 keV. The splitting has the sign of eQVzz, for the ground level's tabulated quadrupole moment Q of +547 mb (Stone, IAEA, INDC(NDS)-0833, 2021).", "At Au the isomer shift comes out as +7.70 mm/s.", "At Au, a coarser mesh of k-points changes the quadrupole splitting by 0.02 mm/s.", "By Löwdin's projections in the DFT code, Au's d orbitals hold 9.69 electrons, and dxy + dx²−y² − (dxz + dyz)/2 − dz² is 0.00, with z along the axis of Vzz. These counts move charge from anions to cations, so they compare only between sites with like neighbours, and to about 0.03 electron. A positive imbalance makes Vzz more positive, but uneven p orbitals, which aren't counted, often outweigh it.", "The isomer shift is against a source in Pt, from the density at the nucleus by a straight line that is fitted to the measured shifts of 12 sites. It misses those by nearly a fifth of their range, so the shift isn't given as a value."]}, "run_times": {"this_property": ["r²SCAN single point with electric field gradients (9 atoms, 1,536 k-points): 1.7 min on 4 vCPUs (Intel Xeon).", "r²SCAN single point with electric field gradients on a coarser k-mesh as a check (9 atoms, 960 k-points): 2.6 min on 4 vCPUs (Intel Xeon).", "r²SCAN single point (9 atoms, 360 k-points): 24 s on 4 vCPUs (AMD EPYC).", "Together these used 19 vCPU-minutes."]}}